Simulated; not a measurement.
{"film": "amorphous silicon oxycarbide with 9% C and no H", "guest": "Ta", "charge": "0", "method": "Plane-wave PAW DFT in our DFT code, at Γ, in fixed periodic cells with one added atom of the guest. Many starts were proposed by a learned potential, and r²SCAN found every structure here, with a cutoff of 330 eV, coarse grids and a held total spin. Energies are single points at those structures, with a free spin and the program's search for lower electronic states, in r²SCAN, r²SCAN+rVV10 and PBEsol at 570 eV, and in HSE06 and DD-PBE0 at 510 eV. (The cutoffs are smooth, and the program's warnings quote their upper ends, 10% higher.) Another method may prefer another site, spin or path than r²SCAN's. DD-PBE0 is PBE0 with 1/ε∞ of exact exchange, here 0.39. A full shell with a wide gap was tested for a magnetic state only in r²SCAN. There is no spin–orbit coupling, and no thermal or zero-point term. A cell's highest filled and lowest empty Kohn–Sham levels are given where they lie at the guest, shifted for its images, which can put them outside the gap.", "cells": "The film is modelled by 5 periodic cells, with no surface, which were chosen from 12 for a low energy and a wide gap. Each was built from chosen groups, with no dangling bond, by Wooten, Winer and Weaire's bond switching on our own rough springs, at a chosen 2.3 g/cm³, so its chemistry is assumed, and a deposited film has more defects. The learned potential PET-MAD-S 1.6 then relaxed each, with or without a brief anneal, and kept whichever of 50 or more local disturbances lowered it, and r²SCAN+rVV10 relaxed it to zero stress. This record uses 3 of them.", "check_against_measurements": "This film and charge haven't been checked. In the method's main check, which it missed, singly charged ions' barriers in SiO₂ and As₂Se₃ were about a quarter too low. Six looser comparisons were from 56% too low to 31% too high, and four disputed or doubtful measurements were missed by factors of 2 to 9.", "known_errors": "Cells' barriers scatter by a median 21% of their mean. A missed chain leaves a barrier too high, and a missed site too low. Searched twice as hard from another seed, 11 barriers under 2.8 eV moved by a mean of 7% (37% at worst). Higher ones are usually too high: 11 moved by a mean of 12% (39% at worst), mostly downwards. The RPA, at r²SCAN's structures, differed from 113 full shells' barriers by a mean of 4%, and VASP's r²SCAN from 14 barriers by 1%. In cells four times as large, 9 barriers at charge +1 moved by a mean of 1.4%, and 3 other saddles weren't found again. Real films have rarer and deeper traps, and other defects, than a few small cells do.", "film_alone": {"atoms_in_a_cell": {"Si": 42, "C": 10, "O": 64}, "density_g_per_cm3": 2.38, "r²SCAN_permittivity_at_Γ_as_a_median_of_three_cells": {"static": 4.67, "optical": 2.57}, "gap_at_Γ_eV": {"r²SCAN": 5.34, "r²SCAN+rVV10": 5.29, "PBEsol": 4.69, "HSE06": 6.15, "DD-PBE0": 8.11}}, "definitions": "A cell's barrier is the highest top on the lowest chain of hops found that takes the guest from its lowest site to a site at least 10 Å away, and counts from the lowest site. The search, in r²SCAN, pulled the guest from the low sites in many directions, ran elastic bands between some of them, converged the saddles that mattered, and relaxed to both sides of each. The other methods were run only at the first site and r²SCAN's one or two highest tops, so they can miss their own highest. It's that atom's own barrier, with no field and no other defect. The charge is the whole cell's, and the barrier has no correction for its images. The film's strain energy is that of its atoms as they stand, with the guest taken away, over the untouched film. Its lasting change compares the last site with the first, each emptied and relaxed. Two of the film's atoms count as bonded up to 0.33 Å over their covalent radii's sum, unless both are Si, Ge, B or P and they share two or more N, O or C neighbours. A bond is listed as broken or made only if their distance also changes by over 0.5 Å, and a metal's contacts with metals, Si or Ge aren't listed.", "this_charge's_mean_energy_over_the_stablest_at_mid-gap_eV": {"r²SCAN": 0.51, "HSE06": 0.75}, "mean_barrier_eV": {"r²SCAN": 4.35, "r²SCAN+rVV10": 4.32, "PBEsol": 3.83, "HSE06": 4.43, "DD-PBE0": 4.6}, "methods_spread_percent_of_r²SCAN's": 18, "methods_agree_on_the_cells'_order": true, "rates": {"about": "log₁₀ of the rate a second of such a move, from each method's mean barrier, with an assumed prefactor of 10¹³ a second, no field, and the film and the charge unchanged. An error of 0.2 eV is 1.5 powers of ten at 400 °C.", "100 °C": {"r²SCAN": -45.8, "r²SCAN+rVV10": -45.3, "PBEsol": -38.7, "HSE06": -46.8, "DD-PBE0": -49.1, "r²SCAN's_slowest_and_fastest_cells": [-54.1, -38.0]}, "400 °C": {"r²SCAN": -19.6, "r²SCAN+rVV10": -19.3, "PBEsol": -15.7, "HSE06": -20.2, "DD-PBE0": -21.4, "r²SCAN's_slowest_and_fastest_cells": [-24.2, -15.3]}}, "by_cell": {"cell 1": {"search": "6 paths that a learned potential proposed, 652 pulls (276 of them drawing together atoms of the film that had lost a bond) and 21 bands met 323 sites and 68 converged saddles, in 26,855 force calls, of which the last 7,489 gained little or nothing.", "barrier_eV": {"r²SCAN": 4.31, "r²SCAN+rVV10": 4.33, "PBEsol": 3.98, "HSE06": 4.34, "DD-PBE0": 4.36}, "r²SCAN": {"lowest_site": {"film's_bonds_changed": {"broken": {"Si–C": 2, "Si–O": 1}}, "neighbours_Å": "O 1.89, C 2.20, O 2.21, C 2.37, Si 2.56", "guest's_Bader_charge_e": 1.95, "cell's_moment_μB": 1.0, "guest's_Hirshfeld_moment_μB": 0.77, "highest_filled_level": {"over_the_film's_valence_edge_eV": 2.63, "share_on_the_guest": 0.64}, "lowest_empty_level": {"over_the_film's_valence_edge_eV": 3.81, "share_on_the_guest": 0.44}, "film's_strain_energy_eV": 9.48, "atoms_within_3.6_Å_of_the_guest_xyz": "O 0.88 -1.40 -0.90; C -0.33 0.75 2.04; O 1.95 0.91 0.50; C -2.28 0.64 0.04; Si -0.12 1.74 -1.87; Si -2.07 0.19 1.81; O 2.00 -1.23 1.94; Si -0.29 2.61 1.82; O 1.54 2.03 -1.94; O -1.72 -1.24 -2.41; Si 2.55 0.31 1.97; O -2.19 -1.45 1.93; O -0.22 -3.13 1.05; Si -2.29 2.46 -0.18; Si 2.73 1.87 -0.81; Si 1.40 -2.77 -1.63; O 0.64 3.41 0.66; O -0.83 1.14 -3.24"}, "highest_top": {"distance_from_the_lowest_site_Å": 6.9, "film's_bonds_changed_since_then": {"broken": {"Si–O": 2}, "made": {"Si–Si": 1, "Si–C": 2, "Si–O": 2}}, "neighbours_Å": "O 1.84, O 2.09, O 2.35, O 2.39", "guest's_Bader_charge_e": 1.66, "cell's_moment_μB": 1.0, "guest's_Hirshfeld_moment_μB": 0.77, "highest_filled_level": {"over_the_film's_valence_edge_eV": 2.42, "share_on_the_guest": 0.66}, "lowest_empty_level": {"over_the_film's_valence_edge_eV": 3.68, "share_on_the_guest": 0.65}, "film's_strain_energy_eV": 9.69, "atoms_within_3.6_Å_of_the_guest_xyz": "O -0.35 0.02 1.81; O 0.87 -1.88 0.27; O 1.77 -0.37 -1.50; O -1.87 0.82 -1.25; Si -0.80 -2.43 -0.30; Si 2.28 -1.60 -0.52; Si -1.89 -0.21 2.32; Si -3.03 -0.01 -0.32; O 0.41 2.90 -0.89; O -2.83 0.55 1.20; C -2.73 -1.79 -0.25; O -0.38 -2.86 -1.82; Si 1.68 0.29 -2.99; O 3.27 -1.04 0.61; O -1.54 3.15 0.68; O 0.26 -0.16 -3.58"}, "hops": [{"top_eV": 3.83, "neighbours_at_the_top_Å": "O 1.94, O 2.18, O 2.20, O 2.21, O 2.23, O 2.35, Si 2.47", "next_site_eV": 2.13, "neighbours_there_Å": "O 1.95, O 1.95, O 2.09, O 2.18, O 2.29", "guest_moves_Å": 3.1, "film's_largest_move_Å": 1.4, "lesser_sites_passed": 5}, {"top_eV": 4.17, "neighbours_at_the_top_Å": "O 1.96, O 2.16, O 2.22, O 2.26, Si 2.41, Si 2.52, O 2.63", "next_site_eV": 1.22, "neighbours_there_Å": "O 1.72, O 1.96, Si 2.43, Si 2.60, O 2.62, O 2.72", "guest_moves_Å": 1.2, "film's_largest_move_Å": 2.2, "lesser_sites_passed": 4}, {"top_eV": 2.56, "neighbours_at_the_top_Å": "O 1.83, O 1.98, Si 2.30, O 2.45, Si 2.48, O 2.64, O 2.85", "next_site_eV": 1.34, "neighbours_there_Å": "O 1.94, O 1.99, Si 2.35, O 2.39, O 2.82", "guest_moves_Å": 1.6, "film's_largest_move_Å": 1.7, "lesser_sites_passed": 2}, {"top_eV": 2.9, "neighbours_at_the_top_Å": "O 1.80, O 2.29, Si 2.40, Si 2.54, O 2.69, O 2.74", "next_site_eV": 1.81, "neighbours_there_Å": "O 1.72, O 2.37, Si 2.53, Si 2.59, O 2.69, O 2.75", "guest_moves_Å": 0.7, "film's_largest_move_Å": 1.4, "lesser_sites_passed": 1}, {"top_eV": 3.95, "top_is": "the highest point of a pull or a band, as no saddle converged", "neighbours_at_the_top_Å": "O 1.79, O 2.06, O 2.21, O 2.24", "next_site_eV": 2.39, "neighbours_there_Å": "O 1.96, O 1.96, C 2.18, O 2.36, Si 2.37, O 2.59, O 2.70", "guest_moves_Å": 3.2, "film's_largest_move_Å": 3.0, "lesser_sites_passed": 6}, {"top_eV": 4.31, "neighbours_at_the_top_Å": "O 1.84, O 2.09, O 2.35, O 2.39", "next_site_eV": 1.68, "neighbours_there_Å": "O 1.91, O 1.95, O 2.22, Si 2.56", "guest_moves_Å": 5.3, "film's_largest_move_Å": 1.9, "lesser_sites_passed": 5}], "film's_bonds_changed_at_the_end": {"broken": {"Si–O": 3}, "made": {"Si–Si": 1, "Si–C": 2, "Si–O": 2}}, "lasting_change_in_the_film_eV": 5.3}}, "cell 2": {"search": "10 paths that a learned potential proposed, 391 pulls (147 of them drawing together atoms of the film that had lost a bond) and 13 bands met 208 sites and 42 converged saddles, in 15,098 force calls, of which the last 7,087 gained little or nothing.", "barrier_eV": {"r²SCAN": 3.78, "r²SCAN+rVV10": 3.78, "PBEsol": 3.28, "HSE06": 3.95, "DD-PBE0": 4.31}, "r²SCAN": {"lowest_site": {"film's_bonds_changed": {"broken": {"Si–O": 3}}, "neighbours_Å": "O 1.87, O 1.89, O 1.91, O 2.15, Si 2.51", "guest's_Bader_charge_e": 2.31, "cell's_moment_μB": 1.0, "guest's_Hirshfeld_moment_μB": 0.25, "highest_filled_level": {"over_the_film's_valence_edge_eV": 3.04, "share_on_the_guest": 0.19}, "lowest_empty_level": {"over_the_film's_valence_edge_eV": 4.41, "share_on_the_guest": 0.32}, "film's_strain_energy_eV": 14.2, "atoms_within_3.6_Å_of_the_guest_xyz": "O 0.16 1.30 1.33; O -1.71 -0.78 0.12; O 0.07 1.13 -1.54; O 0.91 -1.40 -1.35; Si 1.74 -1.79 0.29; Si -0.53 0.99 -3.03; O 2.14 2.51 -0.48; Si -3.30 -0.45 0.28; Si 0.65 2.46 2.34; O -2.00 0.39 -2.84; Si 1.10 -1.67 -2.94"}, "highest_top": {"distance_from_the_lowest_site_Å": 4.9, "film's_bonds_changed_since_then": {"broken": {"Si–O": 2, "Si–C": 2}, "made": {"Si–O": 4}}, "neighbours_Å": "O 1.75, O 2.26, C 2.42, C 2.43, Si 2.51, Si 2.54, O 2.89, Si 2.89", "guest's_Bader_charge_e": 1.8, "cell's_moment_μB": 1.0, "highest_filled_level": {"over_the_film's_valence_edge_eV": 2.01, "share_on_the_guest": 0.09}, "lowest_empty_level": {"over_the_film's_valence_edge_eV": 3.12, "share_on_the_guest": 0.09}, "film's_strain_energy_eV": 11.74, "atoms_within_3.6_Å_of_the_guest_xyz": "O 0.27 1.67 0.45; O 2.22 -0.43 0.10; C 0.46 -1.65 -1.71; C -2.40 0.13 0.40; Si -1.51 0.73 1.86; Si -1.03 -0.13 -2.32; Si 2.20 -1.17 -1.45; O 0.59 -2.68 0.90; Si 1.21 1.58 -2.10; Si -0.19 -2.92 -0.51; O -1.73 -2.65 -0.01; Si -2.97 -1.64 0.42; C -0.30 1.38 -3.11; O 3.00 1.94 0.40"}, "hops": [{"top_eV": 2.75, "neighbours_at_the_top_Å": "O 1.79, O 1.92, O 1.99, Si 2.55, Si 2.64", "next_site_eV": 0.78, "neighbours_there_Å": "O 1.70, Si 2.52, O 2.58, O 2.63, O 2.67, Si 2.67", "guest_moves_Å": 2.3, "film's_largest_move_Å": 2.7, "lesser_sites_passed": 3}, {"top_eV": 2.38, "neighbours_at_the_top_Å": "O 1.91, O 1.93, Si 2.38, O 2.42, C 2.57", "next_site_eV": 0.47, "neighbours_there_Å": "O 1.88, O 1.93, C 2.10, C 2.17, Si 2.44", "guest_moves_Å": 2.6, "film's_largest_move_Å": 2.6, "lesser_sites_passed": 4}, {"top_eV": 3.78, "neighbours_at_the_top_Å": "O 1.75, O 2.26, C 2.42, C 2.43, Si 2.51, Si 2.54, O 2.89, Si 2.89", "next_site_eV": 0.83, "neighbours_there_Å": "O 1.93, C 2.31, C 2.32, Si 2.44, O 2.49, O 2.50, Si 2.69", "guest_moves_Å": 2.2, "film's_largest_move_Å": 2.3, "lesser_sites_passed": 5}, {"top_eV": 3.77, "neighbours_at_the_top_Å": "O 1.93, O 2.18, C 2.31, Si 2.34, C 2.37, C 2.41, Si 2.47", "next_site_eV": 0.61, "neighbours_there_Å": "C 2.09, C 2.23, C 2.23, O 2.29, Si 2.38, O 2.48, O 2.83", "guest_moves_Å": 4.1, "film's_largest_move_Å": 1.6, "lesser_sites_passed": 3}, {"top_eV": 2.75, "neighbours_at_the_top_Å": "O 1.84, O 2.08, O 2.44, Si 2.46", "next_site_eV": 1.66, "neighbours_there_Å": "O 1.87, O 2.04, O 2.35, Si 2.45, Si 3.03", "guest_moves_Å": 2.1, "film's_largest_move_Å": 1.7, "lesser_sites_passed": 5}, {"top_eV": 3.31, "neighbours_at_the_top_Å": "O 2.01, O 2.05, O 2.52", "next_site_eV": 3.2, "neighbours_there_Å": "O 1.92, O 2.04, O 2.24", "guest_moves_Å": 1.7, "film's_largest_move_Å": 1.0}], "film's_bonds_changed_at_the_end": {"broken": {"Si–O": 3}, "made": {"Si–O": 5}}, "lasting_change_in_the_film_eV": 2.18}}, "cell 3": {"search": "3 paths that a learned potential proposed, 259 pulls (91 of them drawing together atoms of the film that had lost a bond) and 16 bands met 155 sites and 27 converged saddles, in 11,282 force calls, of which the last 7,591 gained little or nothing.", "barrier_eV": {"r²SCAN": 4.97, "r²SCAN+rVV10": 4.86, "PBEsol": 4.23, "HSE06": 4.98, "DD-PBE0": 5.12}, "r²SCAN": {"lowest_site": {"film's_bonds_changed": {"broken": {"Si–O": 2}}, "neighbours_Å": "O 1.88, O 1.88, O 2.50, Si 2.62, Si 2.73", "guest's_Bader_charge_e": 1.82, "cell's_moment_μB": 1.0, "guest's_Hirshfeld_moment_μB": 0.83, "highest_filled_level": {"over_the_film's_valence_edge_eV": 1.72, "share_on_the_guest": 0.72}, "lowest_empty_level": {"over_the_film's_valence_edge_eV": 3.79, "share_on_the_guest": 0.62}, "film's_strain_energy_eV": 8.58, "atoms_within_3.6_Å_of_the_guest_xyz": "O -1.87 -0.20 0.13; O 1.77 -0.03 -0.64; O 1.03 -1.16 1.96; Si -0.04 -2.54 -0.61; Si -0.44 1.78 -2.02; Si -2.90 -0.07 -1.10; O -1.00 -2.96 0.69; O 1.09 1.94 -2.51; Si 3.03 -0.63 -1.44; Si 2.02 -2.49 1.52; Si 1.09 -0.22 3.37"}, "highest_top": {"distance_from_the_lowest_site_Å": 4.3, "film's_bonds_changed_since_then": {"made": {"Si–O": 2}}, "neighbours_Å": "O 2.12, O 2.17, O 2.21, O 2.31, O 2.32, Si 3.03", "guest's_Bader_charge_e": 1.52, "cell's_moment_μB": 1.0, "guest's_Hirshfeld_moment_μB": 0.94, "highest_filled_level": {"over_the_film's_valence_edge_eV": 3.2, "share_on_the_guest": 0.47}, "lowest_empty_level": {"over_the_film's_valence_edge_eV": 4.2, "share_on_the_guest": 0.56}, "film's_strain_energy_eV": 6.31, "atoms_within_3.6_Å_of_the_guest_xyz": "O 1.20 -0.53 1.66; O -2.04 0.13 -0.75; O 0.96 1.73 0.98; O -0.87 -2.03 -0.69; O 1.96 0.77 -0.99; Si 1.09 0.95 2.49; Si -2.42 -1.51 -0.68; Si -1.85 -0.85 2.24; Si 2.34 2.06 0.04; Si 2.75 -0.76 -1.25; Si 0.83 -2.04 2.32; Si -3.27 1.26 -0.60; O 2.57 -2.35 -0.81"}, "hops": [{"top_eV": 2.71, "neighbours_at_the_top_Å": "O 1.92, O 1.96, O 2.40, Si 2.53", "next_site_eV": 0.03, "neighbours_there_Å": "O 1.89, O 1.92, O 2.41, Si 2.59, Si 2.81", "guest_moves_Å": 0.2, "film's_largest_move_Å": 2.4}, {"top_eV": 4.97, "top_is": "the highest point of a pull or a band, as no saddle converged", "neighbours_at_the_top_Å": "O 2.12, O 2.17, O 2.21, O 2.31, O 2.32, Si 3.03", "next_site_eV": 2.38, "neighbours_there_Å": "O 1.95, O 2.24, O 2.38, Si 2.46, Si 2.51, O 2.70, O 2.77", "guest_moves_Å": 6.0, "film's_largest_move_Å": 1.4, "lesser_sites_passed": 1}, {"top_eV": 2.87, "neighbours_at_the_top_Å": "O 1.92, O 2.50, Si 2.55, Si 2.57, O 2.58, O 2.60, O 2.62", "next_site_eV": 1.7, "neighbours_there_Å": "O 1.90, O 1.92, O 2.35, Si 2.58, Si 2.63", "guest_moves_Å": 2.1, "film's_largest_move_Å": 1.0, "lesser_sites_passed": 1}, {"top_eV": 4.49, "neighbours_at_the_top_Å": "O 1.85, O 2.12, O 2.42, Si 2.46", "next_site_eV": 2.85, "neighbours_there_Å": "O 1.90, O 1.92, O 1.99, Si 2.54, O 2.62", "guest_moves_Å": 2.4, "film's_largest_move_Å": 1.7, "lesser_sites_passed": 1}, {"top_eV": 3.44, "neighbours_at_the_top_Å": "O 1.91, O 1.97, O 1.97, O 2.35, Si 2.44, O 2.67", "next_site_eV": 2.3, "neighbours_there_Å": "O 1.90, O 1.96, O 1.96, O 1.98, Si 2.65, O 2.76", "guest_moves_Å": 0.5, "film's_largest_move_Å": 1.5, "lesser_sites_passed": 1}, {"top_eV": 4.5, "top_is": "the highest point of a pull or a band, as no saddle converged", "neighbours_at_the_top_Å": "O 1.88, O 1.88, O 2.15, Si 2.53", "next_site_eV": 1.86, "neighbours_there_Å": "O 1.90, O 1.92, Si 2.55, O 2.92", "guest_moves_Å": 1.8, "film's_largest_move_Å": 1.4, "lesser_sites_passed": 1}], "film's_bonds_changed_at_the_end": {"broken": {"Si–O": 2}, "made": {"Si–O": 2}}, "lasting_change_in_the_film_eV": 0.0}}}, "doubts": ["Some of these results are doubtful; see the notes after them."], "notes_on_the_results": {"doubts": ["In cell 1 the guest leaves the film damaged, so a lower way probably exists, which may be a collective one.", "In cell 2 the guest leaves the film damaged, so a lower way probably exists, which may be a collective one.", "In the single step over the highest top in cell 2, one of the film's atoms moves 2.4 Å, and the guest only 0.5 Å. That may be what frees the guest, or a lower chain may avoid it.", "At the highest top in cell 3, the state in DD-PBE0 has a moment of about 3 μB, but the structure was found with 1.", "At the highest top in cell 3, the program questions the state or energy in DD-PBE0 (changed_orbitals).", "The highest top in cell 3 is the highest point of a pull or a band, as no saddle converged, so it's rough."]}, "run_times": ["further relaxations at one charge, in r²SCAN at the searches' cutoff, in our DFT code, 3 runs (117 atoms): 151 to 191 s each on one H100.", "a stretch of the search for hops, in r²SCAN at the searches' cutoff, in our DFT code, 7 runs (117 atoms): 1,027 to 4,069 s each on one H100.", "searches for saddles and their ends with a learned potential, and not DFT, 6 runs (117 atoms): 295 to 665 s each on one shared H100.", "saddles from proposed paths, in r²SCAN at the searches' cutoff, in our DFT code, 3 runs (117 atoms): 308 to 601 s each on one H100.", "bands that could complete a lower chain, in r²SCAN at the searches' cutoff, in our DFT code, 2 runs (117 atoms): 112 to 168 s each on one H100.", "single points in r²SCAN, with the search for lower states, in our DFT code, 11 runs (116 to 117 atoms): 52 to 1,315 s each on 8 vCPUs (AMD EPYC 9755).", "single points in r²SCAN, then r²SCAN+rVV10, then PBEsol, with the search for lower states, in our DFT code, 8 runs (117 atoms): 207 to 816 s each on 8 vCPUs (AMD EPYC 9755).", "single points in HSE06, then DD-PBE0, with the search for lower states, in our DFT code, 8 runs (117 atoms): 26 to 66 s each on one H100.", "relaxations of the film with the guest taken out, in r²SCAN at the searches' cutoff, in our DFT code, 3 runs (116 atoms): 299 to 369 s each on 4 vCPUs (AMD EPYC 9755)."]}